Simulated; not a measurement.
{"material": "amorphous Sb₂₃Ge₇S₅₀Se₂₀", "nominal_atomic_percent": {"Ge": 7.0, "S": 50.0, "Sb": 23.0, "Se": 20.0}, "how_its_cells_were_made": "A learned potential (a NEP) cooled 6 melts of about 100 atoms (starting temperature 1200 K) at 0.7 K/ps, under 0.3 GPa, and another, PET-MAD, annealed them. VASP, in r²SCAN+rVV10 without spin, then relaxed each glass's atoms and volume at 0 K. The melts were cooled under a load, which was chosen to bring six trial glasses near their measured densities. So fast a quench leaves more disorder than a real glass has, and the composition may really crystallise or unmix.", "cells": 6, "density": {"method": "The volume that VASP's r²SCAN+rVV10 gave after the learned potential's quench.", "known_error": "It was about 4% under the measured density in 32 chalcogenide glasses and films.", "g_per_cm3": 3.81}, "thermal_conductivity": {"method": "Calculated by the harmonic theory of Allen and Feldman, in r²SCAN+rVV10 without spin, by our plane-wave PAW DFT code. That relaxed each cell's atoms again at its volume, to 0.003 eV/Å, and found its force constants by perturbation theory, at 300 eV and Γ. They were interpolated to 4×4×4 wavevectors, with the long-ranged forces of the Born charges. Those forces are left out in cells 1, 2, 3, 4 and 5, where the filled and empty levels at that k-point, which may be a defect's, lie within 0.5 eV, and the levels there are smeared by 0.05 eV. A mode's diffusivity sums its couplings to the others by the heat flux, and we gave that sum's delta function a Gaussian's standard deviation of 0.46 to 0.49 meV, which is four spacings of the lower half of the modes. The modes have Bose–Einstein statistics, and the structure is frozen at every temperature. Anharmonicity, the long free paths of sound waves, any electrons' heat and a film's interfaces are left out.", "known_error": "It usually reads low, and it failed its check on changes. For about 35 chalcogenide glasses and films at room temperature, it gave a median of about 0.75 of the measured value, and 0.6 to 1.15 for eight in ten. Most bulk selenides read about 0.7, as did Ge₂Sb₂Te₅, the best-measured film, while one laboratory's films and two Te-rich glasses mostly read high. It followed the changes among bulk Ge–Ga–Se glasses, but among like tellurides it did worse than assuming none. Other temperatures are unchecked, and many such glasses soften or crystallise below 600 K.", "numerical_tests": "In tests on about ten chalcogenide cells, another k-point moved the value at 300 K by up to 4%, and the recommended 500 eV by about 1% at most. Leaving out the Born charges' forces lowered it by 2 to 6%. VASP's force constants, with our own sum, gave 7% more in one cell. Twice the atoms moved GeSe₂'s by −1 ± 3%.", "cautions": ["Some of these results are doubtful; see the notes after them."], "at_300_k_w_per_m_k": 0.154, "its_standard_error_over_the_cells": 0.003, "by_cell_at_300_k_w_per_m_k": {"1": 0.159, "2": 0.145, "3": 0.155, "4": 0.159, "5": 0.144, "6": 0.161}, "thermal_diffusivity_at_300_k_mm2_per_s": 0.114, "by_temperature_w_per_m_k": {"100 K": 0.136, "150 K": 0.145, "200 K": 0.15, "250 K": 0.152, "300 K": 0.154, "400 K": 0.155, "500 K": 0.156, "600 K": 0.156}, "notes_on_the_results": {"cautions": ["In cell 1, some interpolated modes away from Γ are imaginary, and are left out."]}}, "minimum_thermal_conductivity": {"method": "Cahill and Pohl's formula, for comparison, with the speeds of sound from Voigt's averages of VASP's r²SCAN+rVV10 elastic constants. For those a learned potential proposed how the ions follow a strain.", "known_error": "It reads high. For about 35 chalcogenides, the value at 300 K was a median 1.3 times the measured one, and 1.1 to 2.1 for eight in ten. Such cells' Young's moduli average about 14% under the measured ones, so the speeds are probably a little low.", "longitudinal_and_transverse_speeds_km_per_s": [2.43, 1.33], "at_300_k_w_per_m_k": 0.3, "at_high_temperature_w_per_m_k": 0.31}, "thermodynamics": {"method": "Our harmonic sums over the same r²SCAN+rVV10 modes of our DFT code, at constant volume.", "known_error": "They weren't checked against measurements. They leave out anharmonicity, expansion, the glass transition and the configurational entropy.", "heat_capacity_j_per_g_k": {"100 K": 0.238, "150 K": 0.293, "200 K": 0.324, "250 K": 0.343, "300 K": 0.354, "400 K": 0.366, "500 K": 0.372, "600 K": 0.376}, "vibrational_entropy_at_300_k_j_per_k_and_mole_of_atoms": 37.2, "zero_point_energy_mev_per_atom": 33.0}, "vibrations": {"method": "Our sums over the same harmonic r²SCAN+rVV10 modes and Allen–Feldman diffusivities of our DFT code, with the cells pooled. A participation ratio is 1 where all atoms share a mode's energy equally.", "known_error": "They weren't checked against measurements. In four cells of various glasses, VASP's wavenumbers agreed within about 5 cm⁻¹ (root mean square). So small a cell describes the lowest band poorly, and overstates a localised mode's participation ratio.", "columns": ["per cent of the modes", "their mean diffusivity in mm²/s", "per cent of the conductivity at 300 K", "their mean participation ratio at Γ", "per cent of the infrared intensity at Γ, by the Born charges of cell 6"], "by_wavenumber_per_cm": {"0 to 50": [13.6, 0.322, 41.7, 0.38, 2.3], "50 to 100": [21.4, 0.164, 33.1, 0.39, 7.3], "100 to 150": [16.7, 0.091, 14.1, 0.3, 11.3], "150 to 200": [12.0, 0.045, 4.8, 0.17, 12.5], "200 to 250": [6.1, 0.015, 0.8, 0.06, 9.5], "250 to 300": [9.6, 0.037, 2.9, 0.1, 26.7], "300 to 350": [9.3, 0.028, 2.0, 0.09, 16.2], "350 to 400": [7.6, 0.009, 0.5, 0.05, 10.2], "400 to 450": [2.2, 0.003, 0.0, 0.04, 2.9], "450 to 500": [1.1, 0.0, 0.0, 0.02, 0.2], "500 to 550": [0.4, 0.0, 0.0, 0.02, 0.5], "550 to 600": [0.1, 0.0, 0.0, 0.02, 0.3]}}, "run_times": ["r²SCAN+rVV10 relaxation, perturbation theory and Allen–Feldman sums in our DFT code, 5 runs (98 to 102 atoms): 572 to 908 s each on 16 vCPUs (AMD EPYC).", "r²SCAN+rVV10 relaxation, perturbation theory with a field and Allen–Feldman sums in our DFT code (102 atoms): 952 s on 16 vCPUs (AMD EPYC)."]}